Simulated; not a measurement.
{"formula": "YScO2Se", "space_group": "P2_1/m", "property": "lattice thermal conductivity", "of": {"temperature_K": 600}, "method": {"name": "the phonons' Boltzmann equation with three-phonon, four-phonon and isotope scattering, and wave-like tunnelling between branches, on forces from r²SCAN", "program": "The DFT code, phono3py 4.13 and FourPhonon 1.3, with our own scripts for the force constants", "known_error": "In our test of r²SCAN near 300 K on 44 crystals that are bonded in three dimensions, it lay typically 13% above single crystals' measured values and 50% above polycrystals', and one in ten was off by a factor of 2."}, "notes": ["Y and Sc are ordered here on sites with like surroundings, over which a real sample may mix them at random. The conductivity is the ordered model's. Scattering by disorder is left out, so the disordered alloy's may be several times lower, above all where it mixes unlike masses.", "The conductivity is a mean over directions, for the perfect lattice as it is at 0 K, whether or not that survives to this temperature.", "The force constants were fitted to the forces in 142 randomly displaced supercells, with Born charges found by perturbation theory with r²SCAN.", "The strongest bonds set the cubic forces' share, which says little of a loosely held atom.", "The carriers' medians are weighted by the heat that each mode carries, and that of the free path needn't be the product of the other two. These medians follow whichever modes still carry the heat, so more scattering can raise them.", "The carriers' speed along a direction is only its part that way, and the figures that name no direction are of the mean.", "Branches are counted from the lowest at each wavevector.", "The phonons' mesh has 945 wavevectors, and a listed mode's share of the heat is that of all its equivalent wavevectors together. The modes nearest Γ also stand for the longer waves that the mesh misses, so their shares, and those of the lowest frequencies, depend on the mesh.", "Tunnelling between branches is in the conductivity, and is left out of the shares of the heat and of the medians.", "An element's sites are numbered in the order in which the structure lists them.", "Wavevectors q are in the reciprocal axes of the conventional cell.", "The remaining notes are on the crystal's structure and ground state.", "The gap in r²SCAN is typically 20 to 30% too narrow, by our tests."], "structure": {"cell": {"a": 6.378, "b": 3.935, "c": 7.322, "beta": 110.66}, "sites": [["Y", "2e", 0.1879, 0.25, 0.4343], ["Sc", "2e", 0.1562, 0.25, 0.9269], ["O", "2e", 0.9691, 0.25, 0.1038], ["O", "2e", 0.9861, 0.25, 0.6333], ["Se", "2e", 0.5328, 0.25, 0.2551]], "relaxed_in": "r²SCAN", "starting_structure": "a calculated one from the Alexandria database"}, "values": {"conductivity_W_per_m_K": 3.8, "conductivity_by_axis_W_per_m_K": {"a": 2.5, "b": 5.1, "c": 3.7}, "principal_conductivities_W_per_m_K": [2.5, 3.9, 5.1], "isotopically_pure_conductivity_W_per_m_K": 3.8, "conductivity_in_100_nm_grains_W_per_m_K": 3.0, "conductivity_by_axis_within_one_100_nm_grain_W_per_m_K": {"a": 1.9, "b": 4.3, "c": 2.8}, "frequency_below_which_heat_is_carried_in_100_nm_grains_cm-1": {"50%": 87, "90%": 412}, "percent_of_heat_by_the_lowest_three_branches_in_100_nm_grains": 54, "lattice_thermal_diffusivity_mm2_per_s": 1.7, "isochoric_heat_capacity_MJ_per_m3_K": 2.29, "heat_carriers": {"median_free_path_nm": 12, "median_speed_km_per_s": 2.9, "median_lifetime_ps": 3.9, "percent_of_heat_capacity_that_carries_half_the_heat": 1.6}, "heat_carriers_along_the_best_direction": {"median_speed_km_per_s": 2.1, "median_lifetime_ps": 2.6, "percent_of_heat_capacity_that_carries_half_the_heat": 2.9}, "heat_carriers_along_the_worst_direction": {"median_speed_km_per_s": 2.1, "median_lifetime_ps": 6.6, "percent_of_heat_capacity_that_carries_half_the_heat": 0.45}, "frequency_below_which_heat_is_carried_cm-1": {"50%": 67, "90%": 319}, "percent_of_heat_by_frequency_cm-1": {"0 to 50": 39, "50 to 100": 27, "100 to 150": 15, "150 to 200": 4, "200 to 250": 3, "250 to 300": 2, "300 to 350": 1, "350 to 400": 1, "400 to 450": 2, "450 to 500": 3, "over 500": 3}, "percent_of_heat_by_branch": {"1": 21, "2": 27, "3": 16, "4": 2, "5": 4, "6": 4, "7 to 30": 26}, "modes_that_carry_the_most_heat": [{"branch": 2, "at": "q = (0, 1/15, 0)", "equivalent_wavevectors": 2, "frequency_cm-1": 22, "speed_km_per_s": 3.8, "lifetime_ps": 70, "percent_of_heat": 2.5}, {"branch": 3, "at": "q = (1/9, 0, 0)", "equivalent_wavevectors": 2, "frequency_cm-1": 37, "speed_km_per_s": 5.9, "lifetime_ps": 26, "percent_of_heat": 2.5}, {"branch": 2, "at": "q = (1/9, 0, −1/7)", "equivalent_wavevectors": 2, "frequency_cm-1": 24, "speed_km_per_s": 3.5, "lifetime_ps": 63, "percent_of_heat": 2.3}, {"branch": 2, "at": "q = (0, 0, 1/7)", "equivalent_wavevectors": 2, "frequency_cm-1": 26, "speed_km_per_s": 3.7, "lifetime_ps": 44, "percent_of_heat": 1.8}, {"branch": 2, "at": "q = (0, 1/15, 1/7)", "equivalent_wavevectors": 4, "frequency_cm-1": 32, "speed_km_per_s": 3.6, "lifetime_ps": 27, "percent_of_heat": 1.7}, {"branch": 2, "at": "q = (1/9, 1/15, 0)", "equivalent_wavevectors": 4, "frequency_cm-1": 30, "speed_km_per_s": 3.5, "lifetime_ps": 29, "percent_of_heat": 1.6}, {"branch": 3, "at": "q = (0, 0, 1/7)", "equivalent_wavevectors": 2, "frequency_cm-1": 45, "speed_km_per_s": 6.3, "lifetime_ps": 13, "percent_of_heat": 1.5}, {"branch": 3, "at": "q = (0, 1/15, 0)", "equivalent_wavevectors": 2, "frequency_cm-1": 35, "speed_km_per_s": 5.7, "lifetime_ps": 17, "percent_of_heat": 1.4}], "heat_capacity_weighted_anharmonic_linewidth_percent_of_frequency": 3.5, "cubic_forces_at_classical_thermal_displacements_percent_of_harmonic": 21, "four_phonon_percent_of_heat_carrying_phonons_scattering": 10, "tunnelling_percent_of_conductivity": 10}, "ground_state": {"method": "r²SCAN", "program": "dft", "energy_above_hull_meV_per_atom": 5, "magnetic_order": "none"}, "notes_on_the_results": {"notes": ["The direction of the lowest principal value lies 1° from a.", "The conductivity would be 12% higher without four-phonon scattering, and 3% lower in the relaxation-time approximation.", "Our own correction for the longest sound waves, which phono3py's mesh samples poorly, gives 10% of the conductivity.", "The grains' walls are taken to scatter every phonon. The conductivity in grains includes 0.37 W/(m K) of tunnelling, which was calculated again with the walls' scattering added to the modes' widths. The values by axis within one grain include tunnelling.", "Tunnelling isn't calculated again for the mean values without four-phonon scattering and with one isotope of each element, but is held at 0.37 W/(m K).", "By the fitted force constants, the lowest optical mode at Γ is 77 cm⁻¹, moving the atoms mostly along b, with 65% of its kinetic energy on Se and 18% on Sc; and the lowest mode of the waves that double the cell, at q = (1/2, 0, 0), is 41 cm⁻¹, moving the atoms mostly along b, with 45% of its kinetic energy on Y, 30% on Sc and 19% on O (10% on O1). A mode can be low because its atoms are heavy, so these shares needn't show which atom is held most loosely.", "A separate calculation of its harmonic spectrum, by frozen waves, found no imaginary mode at its own wavevectors."]}, "run_times": {"this_property": ["Drawing of randomly displaced supercells: 1 s on 4 vCPUs (AMD EPYC).", "r²SCAN single point, 118 runs: from 10 s (30 atoms, 4 k-points) to 31 s (40 atoms, 2×2×2 k-mesh) on 4 vCPUs (AMD EPYC), summing to 39 min.", "r²SCAN single point, 28 runs (50 atoms): from 10 s (9 k-points) to 13 s (8 k-points) on 16 vCPUs (AMD EPYC), summing to 5.2 min.", "r²SCAN DFPT permittivity and Born charges with their ground state (10 atoms, 54 k-points, further k-points of its own for the field's response): 19 s on 16 vCPUs (AMD EPYC).", "phono3py and FourPhonon, phonon Boltzmann transport with three-phonon scattering and randomly sampled four-phonon processes, after a fit of force constants to given forces (10 atoms, 945 three-phonon q-points): 6.6 min on 16 vCPUs (AMD EPYC).", "Together these used 5.8 vCPU-hours."]}}